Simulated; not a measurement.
{"formula": "Ca4Pd2Ag5", "space_group": "P2/m", "property": "orbital make-up of the electronic states", "method": {"name": "r²SCAN, with Löwdin's projections of the states", "program": "our DFT code", "known_error": "In our tests on 61 crystals, our DFT code and VASP agreed within 0.05 eV on a centre and 1 point on a share nine times in ten, but another choice of orbitals often changes a share by 10 to 60% of itself, and typically moves a centre by 0.1 eV, or by 0.3 for an early metal's d and 0.7 for a metal's p."}, "notes": ["Our DFT code projects the states on free atoms' orbitals, made orthogonal by Löwdin's method, and our own script averages over energy, so counts and shares are approximate.", "A shell's centre is the mean energy of the middle 80% of its filled states, over all its element's atoms, and its marks are the means around their 10% and 90% points. Its count includes its share of the bonds, so a formally empty shell has one too.", "Energies are from the Fermi level, and states are counted down to −12 eV. A shell may have gaps between its marks, so its centre is a mean and needn't be a level. Weight in a distant band can pull a mark far out, and the centre too.", "Densities of states are of both spins, and are converged to about 5%, except beside narrow peaks and in dips. Those at the Fermi level are averaged over about 0.1 eV, so beside a steep edge they take in its tail.", "The empty d shell of Ca is projected on for the shares, and not for the counts.", "The d shell of Ca is wide enough to take in part of the neighbours' states, so its weight at the Fermi level can be too high."], "caution": "Some of these results are doubtful; see the notes after them.", "values": {"filled_shells": {"Pd 4d": {"electrons_per_atom": 9.7, "centre_eV": -2.84, "lower_mark_eV": -4.1, "upper_mark_eV": -1.9}, "Ag 4d": {"electrons_per_atom": 9.9, "centre_eV": -4.94, "lower_mark_eV": -5.7, "upper_mark_eV": -4.1}}, "states_at_the_fermi_level_per_eV_per_atom": 0.33, "mean_states_per_eV_per_atom_in_ranges_from_the_fermi_level": {"−1.5 to 0 eV": 0.33, "−0.3 to 0 eV": 0.35, "0 to 0.3 eV": 0.33, "0 to 1.5 eV": 0.48}, "shares_at_the_fermi_level_percent": {"Ca 3d": 34, "Pd 4d": 7, "Ag 4d": 4, "the rest": 56}, "states_at_the_fermi_level_per_eV_per_atom_of_its_element": {"Ca 3d": 0.3, "Pd 4d": 0.12, "Ag 4d": 0.028}}, "structure": {"cell": {"a": 7.217, "b": 4.093, "c": 8.533, "beta": 94.76}, "sites": [["Ca", "2m", 0.269, 0, 0.5842], ["Ca", "2m", 0.2846, 0, 0.1358], ["Pd", "2n", 0.4121, 0.5, 0.3575], ["Ag", "1b", 0, 0.5, 0], ["Ag", "2n", 0.0299, 0.5, 0.3315], ["Ag", "2n", 0.3452, 0.5, 0.8694]], "relaxed_in": "r²SCAN", "starting_structure": "a calculated one from the Alexandria database"}, "ground_state": {"method": "r²SCAN", "program": "our DFT code", "energy_above_hull_meV_per_atom": 51, "magnetic_order": "none"}, "notes_on_the_results": {"notes": ["Within 1.5 eV of the Fermi level the density of states, per eV and atom and averaged over about 0.1 eV, is highest (0.73) at +1.40 eV. Within 1.5 eV of the Fermi level it is lowest (0.30) at +0.35 eV.", "The rest of the states lies in shells that aren't named, such as most elements' outer s, or in no orbital, as between the atoms. At the Fermi level it is so large that the named shells are a poor description. Most metals' empty p shells aren't projected on, so their neighbours' counts and shares take in part of that weight."]}, "run_times": {"this_property": ["Our DFT code, r²SCAN single point with density of states, 2 runs (11 atoms, 180 k-points, 1,152-point k-mesh for the density of states): 40 to 42 s each on 16 vCPUs (AMD EPYC).", "Of these, the runs added for the analysis of the shells (methods run: r²SCAN) used 11 vCPU-minutes.", "Of these, the runs added for the analysis of the Fermi level (methods run: r²SCAN) used 11 vCPU-minutes.", "A calculation may also rest on runs that weren't added for it."]}}